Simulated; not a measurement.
{"formula": "Ag3SbSe2S2", "space_group": "C2", "property": "point defect", "of": {"defect": "S vacancy"}, "method": {"name": "HSE06 supercell at one k-point, with the atoms held where r²SCAN+rVV10 left them after a search in PBEsol, and corrected for its size", "program": "VASP 6.6.1, with our DFT code for the band gap and the permittivities, and pydefect 0.10.1 for the correction", "known_error": "Seven anion vacancies' levels were 0.5 eV from measured ones on average."}, "notes": ["Charges from +2 to 0 were calculated, in a supercell of 48 atoms whose images lie 10.7 Å apart. There, at one mean-value k-point, away from Γ, VASP relaxed six defect structures with PBEsol, and then, with r²SCAN+rVV10, the best at each charge that the defect held. A relaxation stops, often at its first step in the second functional, once it is predicted to gain under 4 meV more in the first or 8 meV in the second, and that gain is counted. One that runs out of steps may have up to 50 meV left. The size correction (after Kumagai and Oba) uses a static permittivity of 10.7 to 14.6 by axis.", "VASP then ran HSE06 on one of the defect's structures and on the perfect cell, with the atoms held. Those are the states that were stable in r²SCAN or might become so, and the hybrid hasn't tested any other charge. The valence-band top is the perfect cell's highest level, moved by r²SCAN's step from its k-point to the true top, and the gap of 1.1 eV is HSE06's by our DFT code. These values leave out spin–orbit coupling, which hardly changes the ground state's gap.", "The remaining notes are on the crystal's structure and ground state.", "r²SCAN+rVV10 puts Cu's and Ag's filled d levels too high, so such a compound's gap is typically 0.6 to 1.1 eV too narrow, and can close."], "caution": "Some of these results are doubtful; see the notes after them.", "structure": {"cell": {"a": 12.639, "b": 5.698, "c": 6.149, "beta": 118.61}, "sites": [["Ag", "2a", 0, 0, 0], ["Ag", "4c", 0.2191, 0.3434, 0.2694], ["Sb", "2b", 0, 0.4438, 0.5], ["Se", "4c", 0.1435, 0.169, 0.8354], ["S", "4c", 0.1099, 0.6717, 0.3511]], "relaxed_in": "r²SCAN+rVV10", "starting_structure": "a calculated one from the Open Quantum Materials Database"}, "values": {"host_band_gap_eV": 1.08, "stable_charges": [0], "further_charges_may_be_stable": true, "transition_levels": []}, "ground_state": {"method": "r²SCAN+rVV10", "program": "our DFT code", "energy_above_hull_meV_per_atom": 42, "magnetic_order": "none"}, "notes_on_the_results": {"notes": ["The defect is neutral at every Fermi level, with no level found in the gap. No positive state was found to be stable in the gap. No negative state was found to be stable in the gap.", "Counting from the valence-band top, the study from r²SCAN+rVV10's energies, in the same gap, has no level in the gap.", "At a charge of 0, its nearest Sb (at first 2.38 Å away) moves about 0.45 Å inwards, and its 3 nearest Ag (at first 2.50 to 2.69 Å away) move by 0.3 to 0.7 Å outwards.", "No run was made at a negative charge, since the search stops where PBEsol shows no level of the defect's own for more electrons, so such a state isn't ruled out.", "The remaining notes are on the crystal's structure and ground state.", "The crystal's relaxation moved far from the starting structure."]}, "run_times": {"this_property": ["Our DFT code, r²SCAN single point, 2 runs (8 atoms): 22 s (200 k-points) and 46 s (48 k-points) on 4 vCPUs.", "Our DFT code, r²SCAN single point with band energies (8 atoms, 120 k-points, bands at 172 k-points): 19 s on 16 vCPUs (AMD EPYC).", "Our DFT code, r²SCAN single point with band energies (8 atoms, 120 k-points, bands at 5 k-points): 25 s on 4 vCPUs (AMD EPYC).", "Our DFT code, HSE06 single point with band energies (8 atoms, 75 k-points, bands at 2 k-points): 96 s on 16 vCPUs (AMD EPYC).", "Our DFT code, r²SCAN single point with band energies (8 atoms, 5×5×5 k-mesh, bands at 4 k-points): 16 s on 4 vCPUs (AMD EPYC).", "Our DFT code, r²SCAN DFPT Γ-point phonons, permittivity and Born charges with their ground state (8 atoms, 200 k-points, further k-points of its own for the field's response): 2.3 min on 16 vCPUs (AMD EPYC).", "pydefect, finite-size charge corrections, 3 runs: 3 s each on 4 vCPUs (AMD EPYC), summing to 9 s.", "Its runs, timed or not, include those on the perfect crystal, and the semilocal search for the defect's structures."]}}